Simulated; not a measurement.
{"formula": "Ce5C6Br3", "space_group": "C2/m", "property": "surface energy and work function", "of": {"face": "(0 0 1)", "terminations": ["Br, with Ce at 1.83 Å beneath it as cut", "Ce, with C at 0.91 Å and Br at 1.57 Å beneath it as cut"]}, "method": {"name": "r²SCAN on a slab", "program": "dft"}, "notes": ["The cut isn't flat, but goes round some atoms.", "The cut breaks 6.8 Ce–Br (3.12 to 3.13 Å) and 4.5 Ce–C (2.37 to 2.48 Å) bonds per nm², for the two new faces together.", "The slab's two sides differ, so its energy and stress are their means, and any pair of numbers is in the order of the terminations.", "The slab is bare and stoichiometric. A learned potential (PET-OMat) chose its cut and starting positions, from which r²SCAN relaxed it, with its middle held.", "The remaining notes are on the crystal's structure and ground state.", "r²SCAN leaves the 4f electron of trivalent Ce at the Fermi level, which can make an insulator a metal. A partly filled 4f shell has several states in r²SCAN, and a calculation can end in one that is up to 0.1 eV per atom above the lowest.", "r²SCAN can give a metal moments that are too large, or that the real one lacks, and can choose the wrong order."], "caution": "Some of these results are doubtful; see the notes after them.", "values": {"mean_surface_energy_J_per_m2": null, "work_function_eV": null}, "structure": {"cell": {"a": 22.606, "b": 3.906, "c": 16.472, "beta": 124.15}, "sites": [["Ce", "4i", 0.0001, 0, 0.3966], ["Ce", "4i", 0.0022, 0, 0.8985], ["Ce", "4i", 0.33, 0, 0.6191], ["Ce", "4i", 0.3344, 0, 0.4004], ["Ce", "4i", 0.3384, 0, 0.8518], ["C", "4i", 0.1281, 0, 0.2308], ["C", "4i", 0.1297, 0, 0.4673], ["C", "4i", 0.1983, 0, 0.2858], ["C", "4i", 0.2002, 0, 0.5169], ["C", "4i", 0.4644, 0, 0.4803], ["C", "4i", 0.4641, 0, 0.9649], ["Br", "4i", 0.1691, 0, 0.0137], ["Br", "4i", 0.1695, 0, 0.7489], ["Br", "4i", 0.4847, 0, 0.2383]], "relaxed_in": "r²SCAN", "starting_structure": "a calculated one from the Materials Project", "slab": {"atoms": 56, "thickness_A": 13.6, "surface_cell": {"a": 7.81, "b": 11.47, "gamma": 99.7}}}, "ground_state": {"method": "r²SCAN", "program": "dft", "energy_above_hull_meV_per_atom": 21, "magnetic_order": "antiferromagnetic", "kind_of_order_is_decided_in_this_method": false}, "notes_on_the_results": {"notes": ["More than 3.5 Å below the face, neighbouring atoms move 0.5 Å against each other as the slab relaxes, so it may no longer be a piece of this crystal. So its figures are unreliable, and none is given as a value.", "The remaining notes are on the crystal's structure and ground state.", "Two compounds that might be among its lowest competing phases, Ce₁₂C₆Br₁₇ (structure by analogy, space group C2/c, with 70 atoms in its primitive cell) and Ce₃C₂Br₃ (from the Materials Project, space group C222_1, with 64 atoms in its primitive cell), went uncalculated, so the energy above the hull may be too low.", "The magnetic order is undecided, since the lowest states are too close to rank with confidence.", "In its magnetic order, a distortion shifts atoms by up to 0.03 Å, which is averaged out in the structure that is given."], "on_the_method": {"known_error": "None applies, since it gives no value."}}, "run_times": {"this_property": ["The learned potential PET-OMat, first guess at the structure, which DFT may not use (56 atoms): 14 s on 4 vCPUs (AMD EPYC).", "The learned potential PET-OMat, screening and relaxations of candidate slabs, 4 runs: from 1.9 min (at most 96 atoms, 2 faces) to 20 min (at most 186 atoms, 12 faces) on 16 vCPUs (AMD EPYC), summing to 28 min.", "r²SCAN relaxation in a fixed cell (112 atoms, 9 k-points, spin-polarised, cell with vacuum, 11 steps): 37 min on 32 vCPUs (Intel Xeon).", "r²SCAN relaxation in a fixed cell, 4 runs (56 atoms, spin-polarised, cell with vacuum): from 17 min (15 k-points, 7 steps) to 38 min (20 k-points, 14 steps) on 16 vCPUs (Intel Xeon), summing to 1.9 h.", "r²SCAN single point (112 atoms, 20 k-points, spin-polarised, cell with vacuum): 37 min on 32 vCPUs (Intel Xeon).", "r²SCAN single point, 7 runs (56 atoms, spin-polarised): from 12 min (168 k-points) to 32 min (28 k-points, cell with vacuum) on 16 vCPUs (Intel Xeon), summing to 2.5 h.", "Together these used 117 vCPU-hours.", "These runs were for 5 cuts of its faces together."]}}